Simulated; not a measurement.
{"formula": "HfSiO4", "space_group": "I4_1/amd", "property": "core-level binding energy in X-ray photoemission", "of": {"line": "Si 2p3/2"}, "method": {"name": "HSE06 without the valence electrons' spin–orbit coupling, with a core electron taken out of one atom in a supercell of 48 atoms, and the valence electrons relaxed (ΔSCF)", "program": "dft", "known_error": "In our tests without moments, this calculation in HSE06 missed 25 measured lines of B to Ti by 0.45 eV on average, mostly on the low side."}, "notes": ["The hole leaves the supercell charged. The DFT code adds 0.70 eV for its periodic images, with the electrons' permittivity of 3.6 to 3.8 that it gives in r²SCAN.", "Counted from the valence band's top, an energy tells as much of that top as of the atom's charge, and a spectrum that is counted from the Fermi level would lie higher.", "The energies are the calculation's own, with no measured line to set their scale. In the supercell, the DFT code's search for a lower state of the electrons was off. Satellites, vibrations and surfaces are left out.", "The remaining notes are on the crystal's structure and ground state.", "The gap in r²SCAN is typically 20 to 30% too narrow, by our tests."], "structure": {"origin_choice": 2, "cell": {"a": 6.582, "c": 5.971}, "sites": [["Hf", "4a", 0, 0.75, 0.125], ["Si", "4b", 0, 0.25, 0.375], ["O", "16h", 0, 0.0654, 0.1949]], "relaxed_in": "r²SCAN", "starting_structure": "a measured one from the Crystallography Open Database"}, "values": {"binding_energy_from_the_valence_band_top_eV": 98.25, "counted_from": "the valence band's top"}, "ground_state": {"method": "r²SCAN", "program": "dft", "energy_above_hull_meV_per_atom": 0, "magnetic_order": "none"}, "notes_on_the_results": {"notes": ["The same calculation in plain r²SCAN gives 100.77 eV. Part of that difference is the core's own, and alike in all of the element's crystals."]}, "run_times": {"this_property": ["HSE06 single point (12 atoms, 32 k-points): 12 s on 16 vCPUs (AMD EPYC).", "r²SCAN DFPT permittivity and Born charges with their ground state (12 atoms, 4×4×4 k-mesh, 4×4×4 k-mesh for the density and further k-points of its own for the field's response): 12 s on 4 vCPUs (AMD EPYC).", "pydefect, image-charge correction: 3 s on 4 vCPUs (Intel Xeon).", "HSE06 ΔSCF core-level binding energy from a ground state and a spin-polarised core-hole run (48 atoms, 2×2×2 k-mesh): 4.3 min on 16 vCPUs (AMD EPYC).", "r²SCAN single point (12 atoms, 32 k-points): 5 s on 4 vCPUs (AMD EPYC).", "r²SCAN ΔSCF core-level binding energy from a ground state and a spin-polarised core-hole run (48 atoms, 2×2×2 k-mesh): 24 s on 16 vCPUs (AMD EPYC).", "Together these used 79 vCPU-minutes."]}}